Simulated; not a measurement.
{"formula": "Y3Mn2Sn7", "space_group": "Cmmm", "property": "electric field gradients and quadrupole couplings", "method": {"name": "r²SCAN", "program": "dft", "known_error": "In our tests on 74 crystals, none a known magnet or with a U, 83 quadrupole couplings lay typically 10% from the measured ones, but small ones can be far off, and in four salts with nearly degenerate d orbitals Fe's Mössbauer splittings were mostly 1.6 to 3 times too large."}, "notes": ["The gradients are for atoms at rest. Vzz is the tensor's principal value of largest size. A coupling is the size of eQVzz/h, for the isotope's tabulated quadrupole moment Q (Stone, IAEA, INDC(NDS)-0833, 2021). A site's number counts its element's sites in the structure's order.", "Spin–orbit coupling is left out, which can move the gradients at and beside Sn. In our tests it moved some heavy elements' by next to nothing, and Bi's in Bi₂Se₃ by over half.", "The gradients are those of the magnetic state, whose order, uneven filling of the orbitals or slight distortion can give a site a gradient or an asymmetry that the structure's symmetry forbids. Where it makes a site's atoms differ, the largest is given. An NQR line leaves out the hyperfine field of that order, which would split it.", "The remaining notes are on the crystal's structure and ground state.", "r²SCAN can give a metal moments that are too large, or that the real one lacks, and can choose the wrong order."], "structure": {"cell": {"a": 4.806, "b": 27.776, "c": 4.454}, "sites": [["Y", "2a", 0, 0, 0], ["Y", "4j", 0, 0.3158, 0.5], ["Mn", "4i", 0, 0.1301, 0], ["Sn", "2c", 0.5, 0, 0.5], ["Sn", "4i", 0, 0.2222, 0], ["Sn", "4i", 0, 0.4091, 0], ["Sn", "4j", 0, 0.0833, 0.5]], "relaxed_in": "r²SCAN", "starting_structure": "a guess, made by putting other elements into a known structure and scaling its cell"}, "values": {"sites": {"Y1": {"Vzz_1e21_V_per_m2": 2.6, "asymmetry": 0.33}, "Y2": {"Vzz_1e21_V_per_m2": 1.54, "asymmetry": 0.59}, "Mn": {"Vzz_1e21_V_per_m2": 1.71, "asymmetry": 0.39, "Vzz_axis": "along c", "isotope": "55Mn", "quadrupole_coupling_size_MHz": 13.6, "highest_NQR_line_MHz": 3.98}, "Sn1": {"Vzz_1e21_V_per_m2": 20.3, "asymmetry": 0.24}, "Sn2": {"Vzz_1e21_V_per_m2": 15.6, "asymmetry": 0.49}, "Sn3": {"Vzz_1e21_V_per_m2": 13.4, "asymmetry": 0.66}, "Sn4": {"Vzz_1e21_V_per_m2": 27.7, "asymmetry": 0.27}}}, "ground_state": {"method": "r²SCAN", "program": "dft", "energy_above_hull_meV_per_atom": 147, "magnetic_order": "antiferromagnetic"}, "notes_on_the_results": {"notes": ["By Löwdin's projections, Mn's d orbitals hold 5.77 electrons, and dxy + dx²−y² − (dxz + dyz)/2 − dz² is +0.10, with z along the axis of Vzz. These counts move charge from anions to cations, so they compare only between sites with like neighbours, and to about 0.03 electron. A positive imbalance makes Vzz more positive, but uneven p orbitals, which aren't counted, often outweigh it.", "At Y1, Y2, Sn1, Sn2, Sn3 and Sn4, a coarser mesh of k-points may change the gradient by up to a quarter, or by 0.04 × 10²¹ V/m² where it is small."]}, "run_times": {"this_property": ["r²SCAN single point with electric field gradients, 2 runs (24 atoms, spin-polarised): 75 s (140 k-points) and 2.5 min (336 k-points) on 16 vCPUs (AMD EPYC).", "r²SCAN single point (24 atoms, 140 k-points, spin-polarised): 82 s on 16 vCPUs (AMD EPYC).", "Together these used 81 vCPU-minutes."]}}